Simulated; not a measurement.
{"formula": "Bi(SO4)F", "space_group": "C2/m", "property": "band gap", "method": {"name": "HSE06, without phonons or spin–orbit coupling, but for the values that name the coupling", "program": "dft", "known_error": "In our tests on 56 compounds of Tl, Pb or Bi, HSE06 without spin–orbit coupling missed the measured gap by 0.5 eV on average, and was usually too wide."}, "notes": ["HSE06's band edges were sought on its k-mesh, at points where the ground state's bands lie at or near their edges, and where its own levels pointed to a narrower gap. So a place that symmetry doesn't fix is usually taken from those bands, and is only rough.", "The change that spin–orbit coupling makes to the gap is from HSE06 made self-consistent with it.", "In our tests on 16 gaps under 4 eV, HSE06 with the coupling was 0.2 eV narrower than measured on average, and it can be 1 eV narrower in an ionic crystal.", "Coordinates of k are in the reciprocal axes of the conventional cell."], "caution": "The crystal's structure or ground state is in some doubt; see the notes after the results.", "structure": {"cell": {"a": 9.209, "b": 7.071, "c": 6.586, "beta": 106.52}, "sites": [["Bi", "4i", 0.2072, 0, 0.1424], ["S", "4i", 0.3479, 0, 0.7253], ["O", "4i", 0.2408, 0, 0.5124], ["O", "4i", 0.4957, 0, 0.2784], ["O", "8j", 0.1849, 0.3339, 0.1517], ["F", "4i", 0.0233, 0, 0.8226]], "relaxed_in": "r²SCAN", "starting_structure": "a calculated one from the Alexandria database"}, "values": {"band_gap_eV": 5.67, "gap_type": "indirect, but nearly direct", "valence_top_at": "near k = (0.18, 0.48, 0.22)", "conduction_bottom_at": "near k = (0.02, 0.42, −0.5)", "least_direct_gap_eV": 5.69, "least_direct_gap_at": "near k = (0.03, 0.44, −0.49)", "band_gap_with_spin_orbit_eV": 4.76, "least_direct_gap_with_spin_orbit_eV": 4.77}, "ground_state": {"method": "r²SCAN", "program": "dft", "energy_above_hull_meV_per_atom": 12, "band_gap_eV": 4.74, "band_gap_with_spin_orbit_eV": 3.84, "magnetic_order": "none"}, "notes_on_the_results": {"notes": ["At their nearest, the two edges' k-points lie 0.27 Å⁻¹ apart.", "The remaining notes are on the crystal's structure and ground state.", "Another structure of this formula, one built by analogy with a form of YSO₄F, in space group Pnma, lies 9 meV per atom below the crystal."]}, "run_times": {"this_property": ["HSE06 single point with band energies, 2 runs (14 atoms): 18 s (18 k-points, bands at 3 k-points) and 19 s (30 k-points, bands at 7 k-points) on 16 vCPUs (AMD EPYC).", "HSE06+SOC single point with band energies (14 atoms, 18 k-points, bands at 3 k-points): 74 s on 16 vCPUs (AMD EPYC).", "Together these used 30 vCPU-minutes."]}}